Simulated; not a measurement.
{"formula": "ThC", "space_group": "Fm-3m", "property": "surface energy and work function", "of": {"face": "(1 0 0)", "termination": "ThC, with ThC at 2.68 Å beneath it as cut"}, "method": {"name": "r²SCAN on a slab", "program": "dft", "known_error": "In our r²SCAN tests, work functions were 0.2 eV too low on average and up to 0.7 (37 faces of 16 crystals), and five elements' mean surface energies within 21% of measurement; compounds' are untested."}, "notes": ["The surface stress is rough: in our test on one face of a metal, it went from 0.8 to 1.9 N/m with the mesh and the thickness.", "The cut breaks 13.9 Th–C (2.68 Å) bonds per nm², for the two new faces together.", "The slab is bare and stoichiometric. A learned potential (PET-OMat) chose its cut and starting positions, from which r²SCAN relaxed it. A reconstruction may have been missed, and no other thickness was tried.", "The values leave out spin–orbit coupling."], "structure": {"cell": {"a": 5.364}, "sites": [["Th", "4a", 0, 0, 0], ["C", "4b", 0.5, 0.5, 0.5]], "relaxed_in": "r²SCAN", "starting_structure": "a calculated one from the Materials Project", "slab": {"atoms": 12, "thickness_A": 16.1, "surface_cell": {"a": 3.79, "b": 3.79, "gamma": 90.0}}}, "values": {"surface_energy_J_per_m2": 0.88, "work_function_eV": 2.86, "tensile_surface_stress_averaged_over_directions_N_per_m": 3.1, "outer_atoms_move_out_from_slab_middle_A": {"Th": -0.05, "C": -0.19}}, "ground_state": {"method": "r²SCAN", "program": "dft", "energy_above_hull_meV_per_atom": 0, "magnetic_order": "none"}, "notes_on_the_results": {"notes": ["The remaining notes are on the crystal's structure and ground state.", "Spin–orbit coupling takes the ground state's density of states at the Fermi level from 0.40 to 0.53 per eV per atom."]}, "run_times": {"this_property": ["The learned potential PET-OMat, first guess at the structure, which DFT may not use (2 atoms): 8 s on 4 vCPUs (AMD EPYC).", "The learned potential PET-OMat, screening and relaxations of candidate slabs, 3 runs (at most 112 atoms): from 19 s (1 face) to 47 s (7 faces) on 16 vCPUs, summing to 86 s.", "r²SCAN relaxation in a fixed cell, 4 runs (cell with vacuum): from 10 s (12 atoms, 100 k-points, 4 steps) to 34 s (32 atoms, 35 k-points, 5 steps) on 16 vCPUs (AMD EPYC), summing to 94 s.", "r²SCAN single point, 5 runs: from 25 s (2 atoms, 5,625 k-points) to 63 s (4 atoms, 3,080 k-points) on 4 vCPUs (AMD EPYC), summing to 3.7 min.", "r²SCAN single point, 3 runs (cell with vacuum): from 18 s (16 atoms, 165 k-points) to 35 s (32 atoms, 88 k-points) on 16 vCPUs (AMD EPYC), summing to 79 s.", "Together these used 84 vCPU-minutes.", "These runs were for 4 cuts of its faces together."]}}